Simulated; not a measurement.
{"formula": "Ta6CrRu3", "space_group": "P2_1/m", "property": "Bader charges", "method": {"name": "r²SCAN, with Bader's analysis of the density", "program": "our DFT code", "known_error": "In our tests on over 100 crystals, our DFT code's and VASP's mean charges of an element differed by 0.01 e in the median, and by about 0.3 e at most, in perchlorates, where our DFT code's match a calculation with all the electrons."}, "notes": ["Sites are numbered by element in the order of the structure's list, and are given only where an element's atoms differ by 0.05 e or more.", "A Bader charge is not an oxidation state: in a salt it's usually smaller, and in an alloy it also counts how the atoms share the space.", "Our own script averages the atoms' charges, and gives any maximum of the density on a bond between two like atoms of a non-metal or metalloid to those atoms.", "Electrons between the atoms, as in an electride, count as an atom's unless the density has a maximum there.", "The values leave out spin–orbit coupling.", "The remaining notes are on the crystal's structure and ground state.", "r²SCAN puts the magnetic metals Cr, Fe and Co too low in energy beside many of their compounds, so one that has been made can seem unstable, most of all where that element is among its competing phases."], "values": {"mean_charges_e": {"Ta": 0.67, "Cr": -0.18, "Ru": -1.27}, "charges_of_unlike_sites_e": {"Ta1": 1.11, "Ta2": 0.72, "Ta3": -0.11, "Ta4": 0.72, "Ta5": 0.72, "Ta6": 0.85}, "mean_basin_volumes_Å3": {"Ta": 15.0, "Cr": 13.0, "Ru": 18.6}}, "structure": {"cell": {"a": 7.769, "b": 4.464, "c": 9.501, "beta": 105.58}, "sites": [["Ta", "2e", 0.0481, 0.25, 0.3985], ["Ta", "2e", 0.26, 0.25, 0.9998], ["Ta", "2e", 0.349, 0.25, 0.301], ["Ta", "2e", 0.448, 0.25, 0.6046], ["Ta", "2e", 0.645, 0.25, 0.1925], ["Ta", "2e", 0.8481, 0.25, 0.8042], ["Cr", "2e", 0.5479, 0.25, 0.9005], ["Ru", "2e", 0.1467, 0.25, 0.7011], ["Ru", "2e", 0.7574, 0.25, 0.4968], ["Ru", "2e", 0.9478, 0.25, 0.0991]], "relaxed_in": "r²SCAN", "starting_structure": "a calculated one from the Alexandria database"}, "ground_state": {"method": "r²SCAN", "program": "our DFT code", "energy_above_hull_meV_per_atom": 27, "magnetic_order": "none"}, "run_times": {"this_property": ["Our DFT code, r²SCAN single point with Bader charges (20 atoms, 280 k-points): 65 s on 16 vCPUs (Intel Xeon)."]}}